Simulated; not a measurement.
{"formula": "Pd4Au2Al", "space_group": "P1", "property": "electric field gradients and quadrupole couplings", "method": {"name": "r²SCAN", "program": "our DFT code", "known_error": "These runs use's own PAW data, which differ from the ground state's."}, "notes": ["The gradients are for atoms at rest. Vzz is the tensor's principal value of largest size. A coupling is the size of eQVzz/h, for the isotope's tabulated quadrupole moment Q (Stone, IAEA, INDC(NDS)-0833, 2021). A site's number counts its element's sites in the structure's order.", "Spin–orbit coupling is left out, which can move the gradients at and beside Au. In our tests it moved some heavy elements' by next to nothing, and Bi's in Bi₂Se₃ by over half."], "caution": "Some of these results are doubtful; see the notes after them.", "values": {"sites": {"Pd1": {"Vzz_1e21_V_per_m2": 4.71, "asymmetry": 0.64, "isotope": "105Pd", "quadrupole_coupling_size_MHz": 75.2, "highest_NQR_line_MHz": 21.1}, "Pd2": {"Vzz_1e21_V_per_m2": -1.31, "asymmetry": 0.18, "isotope": "105Pd", "quadrupole_coupling_size_MHz": 20.9, "highest_NQR_line_MHz": 6.23}, "Pd3": {"Vzz_1e21_V_per_m2": 5.38, "asymmetry": 0.57, "isotope": "105Pd", "quadrupole_coupling_size_MHz": 85.9, "highest_NQR_line_MHz": 24.4}, "Pd4": {"Vzz_1e21_V_per_m2": 2.4, "asymmetry": 0.58, "isotope": "105Pd", "quadrupole_coupling_size_MHz": 38.3, "highest_NQR_line_MHz": 10.9}, "Pd5": {"Vzz_1e21_V_per_m2": 4.68, "asymmetry": 0.77, "isotope": "105Pd", "quadrupole_coupling_size_MHz": 74.7, "highest_NQR_line_MHz": 20.5}, "Pd6": {"Vzz_1e21_V_per_m2": -3.9, "asymmetry": 0.9, "isotope": "105Pd", "quadrupole_coupling_size_MHz": 62.2, "highest_NQR_line_MHz": 16.7}, "Pd7": {"Vzz_1e21_V_per_m2": 6.7, "asymmetry": 0.35, "isotope": "105Pd", "quadrupole_coupling_size_MHz": 107, "highest_NQR_line_MHz": 31.3}, "Pd8": {"Vzz_1e21_V_per_m2": 4.52, "asymmetry": 0.63, "isotope": "105Pd", "quadrupole_coupling_size_MHz": 72.1, "highest_NQR_line_MHz": 20.3}, "Au1": {"Vzz_1e21_V_per_m2": -3.47, "asymmetry": 0.57, "Vzz_axis": "at 41° to its shortest bond (to Pd)", "isotope": "197Au", "quadrupole_coupling_size_MHz": 45.9, "highest_NQR_line_MHz": 24.2}, "Au2": {"Vzz_1e21_V_per_m2": -3.73, "asymmetry": 0.6, "Vzz_axis": "at 42° to its shortest bond (to Au)", "isotope": "197Au", "quadrupole_coupling_size_MHz": 49.3, "highest_NQR_line_MHz": 26.1}, "Au3": {"Vzz_1e21_V_per_m2": 8.59, "asymmetry": 0.56, "Vzz_axis": "at 86° to its shortest bond (to Au)", "isotope": "197Au", "quadrupole_coupling_size_MHz": 114, "highest_NQR_line_MHz": 59.7}, "Au4": {"Vzz_1e21_V_per_m2": 3.8, "asymmetry": 0.71, "Vzz_axis": "at 54° to its shortest bond (to Al)", "isotope": "197Au", "quadrupole_coupling_size_MHz": 50.3, "highest_NQR_line_MHz": 27.2}, "Al1": {"Vzz_1e21_V_per_m2": -1.81, "asymmetry": 0.52, "isotope": "27Al", "quadrupole_coupling_size_MHz": 6.41, "highest_NQR_line_MHz": 1.83}, "Al2": {"Vzz_1e21_V_per_m2": -1.88, "asymmetry": 0.93, "isotope": "27Al", "quadrupole_coupling_size_MHz": 6.68, "highest_NQR_line_MHz": 1.79}}}, "structure": {"cell": {"a": 5.527, "b": 6.493, "c": 7.035, "alpha": 113.71, "beta": 99.71, "gamma": 102.03}, "sites": [["Pd", "1a", 0, 0, 0], ["Pd", "1a", 0.0043, 0.7447, 0.5774], ["Pd", "1a", 0.2511, 0.6286, 0.8798], ["Pd", "1a", 0.3682, 0.436, 0.1536], ["Pd", "1a", 0.4, 0.1991, 0.7385], ["Pd", "1a", 0.5232, 0.759, 0.6221], ["Pd", "1a", 0.6315, 0.3062, 0.4261], ["Pd", "1a", 0.8603, 0.4318, 0.1251], ["Au", "1a", 0.1356, 0.3225, 0.4363], ["Au", "1a", 0.2504, 0.8733, 0.3052], ["Au", "1a", 0.7315, 0.8577, 0.2552], ["Au", "1a", 0.8916, 0.177, 0.7131], ["Al", "1a", 0.5007, 0.0472, 0.0065], ["Al", "1a", 0.7439, 0.5786, 0.8379]], "relaxed_in": "r²SCAN", "starting_structure": "a calculated one from the Alexandria database"}, "ground_state": {"method": "r²SCAN", "program": "our DFT code", "energy_above_hull_meV_per_atom": 37, "magnetic_order": "none"}, "notes_on_the_results": {"notes": ["At Au1, a coarser mesh of k-points changes the gradient by 8%.", "At Au4, a coarser mesh of k-points changes the gradient by 6%.", "By Löwdin's projections in our DFT code, Au2's d orbitals hold 9.73 electrons, and dxy + dx²−y² − (dxz + dyz)/2 − dz² is +0.01, with z along the axis of Vzz; Au3's d orbitals hold 9.70 electrons, and dxy + dx²−y² − (dxz + dyz)/2 − dz² is +0.01, with z along the axis of Vzz; Au4's d orbitals hold 9.70 electrons, and dxy + dx²−y² − (dxz + dyz)/2 − dz² is −0.01, with z along the axis of Vzz. These counts move charge from anions to cations, so they compare only between sites with like neighbours, and to about 0.03 electron. A positive imbalance makes Vzz more positive, but uneven p orbitals, which aren't counted, often outweigh it.", "The gradient at Pd1, Pd2, Pd3, Pd4, Pd5, Pd6, Pd7 and Pd8 is what is left of large parts that cancel. In our repeats of gradients over 0.3 × 10²¹ V/m² that passed our other checks, our DFT code's and VASP's sizes differed by over a quarter at 3 of 36 sites of Pd.", "The gradient at Au1, Au2, Au3 and Au4 is less sure than the known error says. Those of linear gold(I) were 11 to 38% too small, and those of square-planar gold(III) up to 1.9 mm/s off, most of all where the measured one is near zero.", "At Pd1, Pd2, Pd3, Pd4, Pd5, Pd6, Pd7, Pd8, Al1 and Al2, a coarser mesh of k-points may change the gradient by up to a quarter, or by 0.04 × 10²¹ V/m² where it is small.", "Where the asymmetry is near 1, Vzz's sign and axis say little."]}, "run_times": {"this_property": ["Our DFT code, r²SCAN single point with electric field gradients (14 atoms, 960 k-points): 3.6 min on 16 vCPUs (Intel Xeon).", "Our DFT code, r²SCAN single point with electric field gradients on a coarser k-mesh as a check (14 atoms, 441 k-points): 1.9 min on 16 vCPUs (Intel Xeon).", "Our DFT code, r²SCAN single point (14 atoms, 441 k-points): 1.8 min on 16 vCPUs (Intel Xeon).", "Together these used 2.0 vCPU-hours."]}}